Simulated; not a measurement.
{"formula": "V4MnFe3", "space_group": "P4/mmm", "property": "magnetic ground state among collinear orders", "method": {"name": "r²SCAN", "program": "dft", "known_error": "On metals of V to Ni other than oxides and halides in our tests, it told rightly whether a magnet has a net moment or is an antiferromagnet in 82 of 96, made strong magnets' net moments 14% too large on average, and gave moments to 13 of 22 that have no magnetic order. Its competing phases and elements may have used any of our builds. Put on one zero, their energies agreed within 0.13 meV per atom in nine of ten, but about one magnetic run in fifty ended in another state."}, "notes": ["The moments are spins alone, and a site's is that within a sphere whose radius is about 0.4 of its atom's shortest bond.", "A label such as V1 counts that element's sites, in the structure's order.", "The polarisation is averaged over about 0.1 eV.", "Moments that are too large can reverse the polarisation's sign, as they do in iron.", "r²SCAN puts the magnetic metals Cr, Fe and Co too low in energy beside many of their compounds, so one that has been made can seem unstable, most of all where that element is among its competing phases.", "In our tests r²SCAN made most magnetic metals' net moments too large, a few by over half. A weak moment can be several times too large, and even a large one may not be real.", "r²SCAN's large moments on V made several metals' volumes over 5% too large in our tests."], "caution": "Some of these results are doubtful; see the notes after them.", "structure": {"cell": {"a": 2.963, "c": 11.866}, "sites": [["V", "2g", 0, 0, 0.1282], ["V", "2g", 0, 0, 0.3761], ["Mn", "1c", 0.5, 0.5, 0], ["Fe", "1d", 0.5, 0.5, 0.5], ["Fe", "2h", 0.5, 0.5, 0.2502]], "relaxed_in": "r²SCAN", "starting_structure": "a calculated one from the Alexandria database"}, "values": {"magnetic_order": "ferrimagnetic", "kind_of_order_is_decided_in_this_method": true, "net_moment_μB_per_formula_unit": 2.65, "magnetisation_T": 0.3, "site_moments_μB": {"V1": -1.74, "V2": -1.52, "Mn": 2.93, "Fe1": 2.61, "Fe2": 2.61}, "spin_polarisation_at_fermi_level_percent": 45, "list_of_orders": [{"order": "the ground state's order (spins opposed in all of the Fe2–V1 pairs at 2.55 Å, all of the Fe1–V2 pairs at 2.56 Å, none of the Mn–Mn pairs at 2.96 Å and none of the Fe1–Fe1 pairs at 2.96 Å)", "energy_meV_per_magnetic_atom": 0}, {"order": "spins opposed in all of the Fe2–V1 pairs at 2.55 Å, none of the Fe1–V2 pairs at 2.56 Å, none of the Mn–Mn pairs at 2.96 Å and none of the Fe1–Fe1 pairs at 2.96 Å (0.4 to 1.7 μB on V)", "energy_meV_per_magnetic_atom": 76}, {"order": "spins opposed in half of the Fe2–V1 pairs at 2.55 Å, all of the Fe1–V2 pairs at 2.56 Å, none of the Mn–Mn pairs at 2.96 Å and none of the Fe1–Fe1 pairs at 2.96 Å (0.4 to 1.6 μB on V)", "energy_meV_per_magnetic_atom": 106}]}, "ground_state": {"method": "r²SCAN", "program": "dft", "energy_above_hull_meV_per_atom": 36}, "notes_on_the_results": {"notes": ["By their coarse meshes of k-points, the list's energies can be several meV off.", "Spins are opposed in all of the Fe2–V1 pairs at 2.55 Å and in all of the Fe1–V2 pairs at 2.56 Å.", "This is the lowest state found from 78 collinear starts. The list's distances and energies, per V or Mn or Fe atom, are from rougher runs with fewer k-points, on the structure relaxed from parallel spins. Some spins of a parallel start turned over by themselves, so there is no relaxed parallel state to compare with. The list leaves out further states, from +155 up."]}}